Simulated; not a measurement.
{"formula": "Hf3Co2Zn3", "space_group": "P-62m", "property": "magnetocrystalline anisotropy and orbital moments", "method": {"name": "r²SCAN with spin–orbit coupling, in the projected form, by second variation, summed by tetrahedra, without the spins' canting", "program": "dft", "known_error": "On 20 ferromagnetic metals in our tests, given their measured structures and orders, it had the measured easy direction for 16 and the anisotropy constant within a factor of two for 10, but another order can reverse its sign. r²SCAN has no unique form for spins that can tilt. On 60 random magnets with small cells, in the DFT code but with smearing, older PAW data and coarser k-meshes, the spin–orbit part in its multicollinear form, which we trust less, differed from the projected form's by a median of 21%, and had the other sign for 6."}, "notes": ["With so heavy an element, second variation can be a third off a self-consistent result.", "The anisotropy is for 0 K, and includes the dipolar energy. We haven't tested the orbital moments against measurements.", "The remaining notes are on the crystal's structure and ground state.", "r²SCAN puts the magnetic metals Cr, Fe and Co too low in energy beside many of their compounds, so one that has been made can seem unstable, most of all where that element is among its competing phases.", "r²SCAN can give a metal moments that are too large, or that the real one lacks, and can choose the wrong order."], "structure": {"cell": {"a": 6.844, "c": 3.185}, "sites": [["Hf", "3f", 0.4229, 0, 0], ["Co", "2d", "1/3", "2/3", 0.5], ["Zn", "3g", 0.7733, 0, 0.5]], "relaxed_in": "r²SCAN", "starting_structure": "a calculated one from the Alexandria database"}, "values": {"anisotropy_constant_MJ_per_m3": -0.64, "anisotropy_energy_meV_per_magnetic_atom": -0.26, "easy_plane_at_right_angles_to": "c", "direction_is_clear_of_the_k_point_error": true, "orbital_moments_μB": {"spins along c": {"Co": 0.032}, "spins along a": {"Co": 0.047}}}, "ground_state": {"method": "r²SCAN", "program": "dft", "energy_above_hull_meV_per_atom": 55, "magnetic_order": "antiferromagnetic"}, "notes_on_the_results": {"notes": ["In the calculated order, spins are parallel out to 3.19 Å, and opposed in all of the Co–Co pairs at 3.95 Å and in all at 5.08 Å. The real crystal's pattern can be another.", "Spin–orbit coupling is added to the collinear state by second variation. In r²SCAN the spin moments within atomic spheres are Co ±0.82 μB.", "The spins lie in the plane at right angles to c. Along c they cost 0.257 meV per magnetic atom more, so K = −0.64 MJ/m³, to within about 0.14 from the k-points and how they are summed.", "In meV per magnetic atom, the energy along a less that along c is made of −0.150 from spin–orbit coupling in second variation with smearing, −0.109 from removing the smearing and +0.003 from the dipolar fields between the atoms (without a sample's shape). Half the change in each element's spin–orbit energy is Hf −0.033, Co −0.122, Zn +0.024. That splits what two elements cause together equally between them, and would add up to the first part if second order were exact. The shares leave out what removing the smearing adds, so they are at best a rough guide to which element causes the anisotropy.", "Orbital moments are means over a site's atoms, projected on orthogonalised (Löwdin) atomic orbitals, in second variation, and positive where parallel to the atom's spin.", "The dipolar part is summed over the spin density of the run without spin–orbit coupling. It leaves out each atom's field on itself, taking an atom to be all the points that lie nearest to it. With touching spheres as the atoms, it would be +0.002 meV per magnetic atom, in place of +0.003.", "In its projected form, r²SCAN sees the spin density only along the direction that is being tested, so a tilt of the spins away from that direction has no exchange field. Symmetry lets the spins cant when they lie along some of these directions. The projected form leaves out the energy of that canting, which can exceed the whole anisotropy, and reverse its sign.", "The finest k-mesh has 11,664 points. The directions' energies are summed on it by tetrahedra, which have no smearing but converge more slowly with the k-mesh. The density, the spin and orbital moments and the elements' shares have a Gaussian smearing of 0.1 eV. The PAW data and the cutoff, of 561 eV, are the defaults of the DFT code."]}, "run_times": {"this_property": ["r²SCAN single point (8 atoms, 432 k-points, spin-polarised): 99 s on 4 vCPUs (Intel Xeon).", "NumPy and SciPy, dipolar sum over the spin density: 9 s on 4 vCPUs (Intel Xeon).", "r²SCAN single point with force-theorem magnetic anisotropy, continued from the converged state, 2 runs (8 atoms, 432 k-points, spin-polarised): 13 min (3,456-point k-mesh for the non-self-consistent bands) and 37 min (11,664-point k-mesh for the non-self-consistent bands) on 4 vCPUs (Intel Xeon).", "Together these used 3.5 vCPU-hours."]}}